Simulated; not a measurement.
{"formula": "CaRhPd2In4", "space_group": "R-3m", "property": "orbital make-up of the electronic states", "method": {"name": "r²SCAN, with Löwdin's projections of the states", "program": "our DFT code", "known_error": "In our tests on 61 crystals, our DFT code and VASP agreed within 0.05 eV on a centre and 1 point on a share nine times in ten, but another choice of orbitals often changes a share by 10 to 60% of itself, and typically moves a centre by 0.1 eV, or by 0.3 for an early metal's d and 0.7 for a metal's p."}, "notes": ["Our DFT code projects the states on free atoms' orbitals, made orthogonal by Löwdin's method, and our own script averages over energy, so counts and shares are approximate.", "A shell's centre is the mean energy of the middle 80% of its filled states, over all its element's atoms, and its marks are the means around their 10% and 90% points. Its count includes its share of the bonds, so a formally empty shell has one too.", "Energies are from the Fermi level, and states are counted down to −12 eV, or −17 for In 5s and In 5p. A shell may have gaps between its marks, so its centre is a mean and needn't be a level. Weight in a distant band can pull a mark far out, and the centre too.", "Densities of states are of both spins, and are converged to about 5%, except beside narrow peaks and in dips. Those at the Fermi level are averaged over about 0.1 eV, so beside a steep edge they take in its tail.", "The rest of the states lies in shells that aren't named, such as most elements' outer s, or in no orbital, as between the atoms. Most metals' empty p shells aren't projected on, so their neighbours' counts and shares take in part of that weight.", "The empty d shell of Ca is projected on for the shares, and not for the counts.", "The d shell of Ca is wide enough to take in part of the neighbours' states, so its weight at the Fermi level can be too high.", "These states are calculated without spin–orbit coupling, which would split In 5p."], "structure": {"cell": {"a": 4.501, "c": 28.987}, "sites": [["Ca", "3a", 0, 0, 0], ["Rh", "3b", 0, 0, 0.5], ["Pd", "6c", 0, 0, 0.2322], ["In", "6c", 0, 0, 0.1338], ["In", "6c", 0, 0, 0.4021]], "relaxed_in": "r²SCAN", "starting_structure": "a calculated one from the Alexandria database"}, "values": {"filled_shells": {"Rh 4d": {"electrons_per_atom": 8.5, "centre_eV": -2.23, "lower_mark_eV": -4.3, "upper_mark_eV": -0.9}, "Pd 4d": {"electrons_per_atom": 9.4, "centre_eV": -3.21, "lower_mark_eV": -4.6, "upper_mark_eV": -1.9}, "In 5s": {"electrons_per_atom": 1.2, "centre_eV": -5.8, "lower_mark_eV": -8.4, "upper_mark_eV": -1.5}, "In 5p": {"electrons_per_atom": 2.2, "centre_eV": -3.01, "lower_mark_eV": -6.9, "upper_mark_eV": -0.5}}, "states_at_the_fermi_level_per_eV_per_atom": 0.42, "mean_states_per_eV_per_atom_in_ranges_from_the_fermi_level": {"−1.5 to 0 eV": 0.52, "−0.3 to 0 eV": 0.51, "0 to 0.3 eV": 0.38, "0 to 1.5 eV": 0.38}, "shares_at_the_fermi_level_percent": {"In 5p": 42, "Rh 4d": 20, "Pd 4d": 14, "Ca 3d": 10, "In 5s": 8, "the rest": 7}, "states_at_the_fermi_level_per_eV_per_atom_of_its_element": {"Ca 3d": 0.32, "Rh 4d": 0.67, "Pd 4d": 0.23, "In 5s": 0.065, "In 5p": 0.35}}, "ground_state": {"method": "r²SCAN", "program": "our DFT code", "energy_above_hull_meV_per_atom": 97, "magnetic_order": "none"}, "notes_on_the_results": {"notes": ["Within 1.5 eV of the Fermi level the density of states, per eV and atom and averaged over about 0.1 eV, is highest (0.69) at −1.40 eV. Within 1.5 eV of the Fermi level it is lowest (0.34) at the upper end of that range."]}, "run_times": {"this_property": ["Our DFT code, r²SCAN single point with density of states, 2 runs (8 atoms, 9×9×9 k-mesh, 17×17×17 k-mesh for the density of states): 18 to 52 s each on 16 vCPUs.", "Of these, the runs added for the analysis of the shells (methods run: r²SCAN) used 4.8 vCPU-minutes.", "Of these, the runs added for the analysis of the Fermi level (methods run: r²SCAN) used 14 vCPU-minutes.", "A calculation may also rest on runs that weren't added for it."]}}